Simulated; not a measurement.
{"formula": "InGaAs2", "space_group": "P-4m2", "property": "point defect", "of": {"defect": "Mg on In's site"}, "method": {"name": "r²SCAN+rVV10 supercell at one k-point, searched from several starting structures in PBEsol, corrected for its size, and set against HSE06's band edges", "program": "VASP 6.6.1, with our DFT code for the band edges and the permittivity, and pydefect 0.10.1 for the correction", "known_error": "Twenty-four acceptors' levels were 0.26 eV from measured ones on average, and mostly too deep; formation energies were 0.5 eV off for Schottky and Frenkel pairs, nearly all in halides, and a like calculation of neutral oxygen vacancies was 0.8 eV off."}, "notes": ["Only the nearest neighbours are listed, so longer bonds may be left out."], "caution": "The crystal's structure or ground state is in some doubt; see the notes after the results.", "structure": {"cell": {"a": 4.136, "c": 5.898}, "sites": [["In", "1a", 0, 0, 0], ["Ga", "1c", 0.5, 0.5, 0.5], ["As", "2g", 0, 0.5, 0.2702]], "relaxed_in": "r²SCAN+rVV10", "starting_structure": "a calculated one from the Materials Project"}, "values": {"host_band_gap_eV": 0.7, "stable_charges": [0, -1], "transition_levels": [{"charges": "0/-1", "above_valence_band_eV": 0.02, "below_conduction_band_eV": 0.68, "kind": "shallow acceptor"}], "formation_energy_with_fermi_level_at_valence_band_top_eV": {"0": 0.77, "-1": 0.79}, "formation_energy_with_fermi_level_in_mid_gap_eV": 0.44, "growth_for_these_energies": {"favours_the_defect": "most", "chemical_potentials_from_elements_at_0_K_eV": {"Mg": -1.26, "In": -0.66}, "in_equilibrium_with": ["the phases into which the crystal would decompose, in its place", "solid GaAs from the Materials Project", "solid Mg₃As₂ from the Materials Project", "solid MgAs₄ from the Materials Project"]}}, "ground_state": {"method": "r²SCAN+rVV10", "program": "our DFT code", "energy_above_hull_meV_per_atom": 23, "magnetic_order": "none"}, "notes_on_the_results": {"notes": ["Charges from +1 to −1 were calculated, in a supercell of 48 atoms whose images lie 11.0 Å apart. There, at one mean-value k-point, away from Γ, VASP relaxed six defect structures with PBEsol, and then, with r²SCAN+rVV10, the best at each charge that the defect held. A relaxation stops, often at its first step in the second functional, once it is predicted to gain under 4 meV more in the first or 8 meV in the second, and that gain is counted. One that runs out of steps may have up to 50 meV left. The size correction (after Kumagai and Oba) uses a static permittivity of 14.7 to 15.3 by axis. Across a direct gap of only 0.37 eV that permittivity may be too large, and so the correction too small.", "Aligned by the mean electrostatic potential, HSE06's valence-band top lies 0.15 eV below r²SCAN+rVV10's, and its conduction-band bottom 0.21 eV above r²SCAN+rVV10's, whose gap is 0.34 eV with the supercell's settings. Unless it is said below, a deep level stays put while those edges move, so its depth changes by that edge's shift.", "The level (0/−1) is shallow: no deeper state of its hole was found by a search that began in PBEsol, and a hydrogen-like model with a calculated band mass of 0.38 free-electron masses binds it by roughly 0.023 eV.", "At a charge of −1, it has 4 As at 2.55 Å, where In had 4 As at 2.61 Å.", "These energies put the crystal 23 meV per atom above its competing phases of other formulas, which is within the functional's error, so it is taken as level with them, which narrows the chemical potentials' range or fixes them.", "The remaining notes are on the crystal's structure and ground state.", "Another structure of this formula, one from Alexandria in space group I-42d, lies 15 meV per atom below the crystal.", "In r²SCAN+rVV10, a gap as narrow as this crystal's is often half the real one, or less."]}, "run_times": {"this_property": ["Our DFT code, r²SCAN single point, 2 runs (4 atoms): 5 s (96 k-points) and 10 s (392 k-points) on 4 vCPUs (AMD EPYC).", "Our DFT code, r²SCAN single point with band energies, 4 runs (4 atoms): from 6 s (216 k-points, bands at 3 k-points) to 14 s (216 k-points, bands at 138 k-points) on 4 vCPUs (AMD EPYC), summing to 34 s.", "Our DFT code, HSE06 single point with band energies (4 atoms, 245 k-points, bands at 1 k-point): 33 s on 16 vCPUs (AMD EPYC).", "Our DFT code, r²SCAN DFPT Γ-point phonons, permittivity and Born charges with their ground state (4 atoms, 392 k-points, further k-points of its own for the field's response): 38 s on 16 vCPUs (AMD EPYC).", "pydefect, finite-size charge corrections, 5 runs: 2 to 3 s each on 4 vCPUs (AMD EPYC), summing to 13 s.", "Its runs, timed or not, include those on the perfect crystal, and any on an element, but not those behind its hull of competing phases."]}}